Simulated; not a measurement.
{"series": "Scattering at the faces of NiAl (CsCl type), flat and bare", "what_changes": "the face", "about": "These values are gathered from the members' own records, and the series may have further members that aren't given here. A pair of members is compared in the methods that have both. The methods disagree on it if two put it in opposite orders, each by more than any stated margin, and it's otherwise too close to tell if one is within that margin. Signs are counted likewise. A percentage is null where the mean size is within the margin. Agreement between methods doesn't show that they're right.", "quantities": [{"quantity": "drift_lost", "methods_and_checks": ["Plane-wave PAW DFT in the DFT code gave the probabilities with which the face reflects each Bloch state at the Fermi level of a half-infinite crystal into each other one. Boltzmann's equation then gave what that costs a current along the face, with the crystal's own band velocities and one mean free path for all states. Nothing is fitted. Each face is flat, and was relaxed in r²SCAN in its smallest repeat. All methods share those structures. Faces and their endings were chosen by their geometry, and not by their energies. drift_lost is 0 for a face that keeps every electron's velocity along it, and 1 for a diffuse one, and it passes 1 where electrons are turned back. One minus it is the specularity that gives a thick film the same resistivity under Fuchs' boundary condition on this crystal's own Fermi surface. That isn't the one that the free-electron formula would fit, nor the share that keeps its wavevector. The added resistivity times the thickness is for one such face on a film that is much thicker than the mean free path, and doesn't depend on that path. Both are means over the current's directions in the face, unless one is named. A point defect's cross-section is the rise in drift_lost over the flat bare face's, times the area for each defect. The atoms are frozen. Left out are roughness on scales beyond the cell, any conduction by surface states or by a covering layer itself, collisions while an electron lingers at the face, and a thin film's own quantised bands. This method missed its lab check. The main method differed from 14 measured rises in resistivity of thin single-crystal films, of 6 elemental metals, by a factor of 1.8 on average (all too low), with a guessed roughness or cover and the other face diffuse. In the one magnet it was over fourfold too low. It differed from 12 measured effects of covering or roughening a face by a factor of 2.0 on average, and on differences between one metal's covers did hardly better than predicting none. Nearly all of those measurements are from one laboratory. No compound has a firm check. Earlier calculations of scattering at faces missed too. For adsorbates in eight small cells, a cutoff of 570 eV, a thicker slab and a denser self-consistent mesh each moved drift_lost by at most 1.5%, four times the summed k-points by at most 3% (but one bare face's by 7%), and a deeper and finer relaxation by at most 6%. Cells 1.5 times as wide moved it by at most 3% for four rough faces and by +13% for an oxidised one, and raised four lone adsorbates' cross-sections by 0 to 23%. A smearing of 0.2 eV can itself change a face's reflections. Quantum wave packets, in tight-binding models fitted to DFT, were run on wide unrelaxed films 4 to 10 nm thick, with a lifetime of 15 fs. Their rise over the bulk's resistivity was the following multiple of this model's for the same finite film: 1.07 to 1.4 for rough Cu(111) and Cu(100), 1.4 to 1.6 for rough Rh(111), 1.6 to 2.4 for rough Mo(100), 0.8 to 0.9 for flat Cu(111), 1.2 to 1.3 for flat Rh(111), and 1.6 to 1.9 for flat Mo(100). On flat Cu(100) they gave a rise of 2 to 4%, where this model gives under 0.5%."], "members": [{"member": "NiAl(100), ending in Al", "r²SCAN": 0.025, "PBEsol": 0.023, "LAK": 0.026}, {"member": "NiAl(100), ending in Ni", "r²SCAN": 0.083, "PBEsol": 0.078, "LAK": 0.097}, {"member": "NiAl(110)", "r²SCAN": 0.204, "PBEsol": 0.193, "LAK": 0.228}, {"member": "NiAl(111), ending in Al", "r²SCAN": 0.781, "PBEsol": 0.767, "LAK": 0.794}, {"member": "NiAl(111), ending in Ni", "r²SCAN": 0.788, "PBEsol": 0.774, "LAK": 0.802}, {"member": "NiAl(210), ending in Al", "r²SCAN": 0.817, "PBEsol": 0.807, "LAK": 0.825}, {"member": "NiAl(210), ending in Ni", "r²SCAN": 0.741, "PBEsol": 0.741, "LAK": 0.747}, {"member": "NiAl(211)", "r²SCAN": 0.816, "PBEsol": 0.803, "LAK": 0.83}], "agreement": {"margin": 0.02, "all methods": {"on_each_member's_sign": {"agree": 8, "disagree": 0}, "on_each_pair's_order": {"agree": 26, "disagree": 0, "too_close_to_tell": 2}}, "PBEsol against r²SCAN": {"on_each_member's_sign": {"agree": 8, "disagree": 0}, "on_each_pair's_order": {"agree": 26, "disagree": 0, "too_close_to_tell": 2}, "mean_difference": -0.00862, "mean_absolute_difference_as_percent_of_the_mean_size": 1.6, "mean_absolute_difference_in_changes_between_members_as_percent_of_their_mean_size": 1.7}, "LAK against r²SCAN": {"on_each_member's_sign": {"agree": 8, "disagree": 0}, "on_each_pair's_order": {"agree": 26, "disagree": 0, "too_close_to_tell": 2}, "mean_difference": 0.0118, "mean_absolute_difference_as_percent_of_the_mean_size": 2.2, "mean_absolute_difference_in_changes_between_members_as_percent_of_their_mean_size": 2.0}}}, {"quantity": "one face's added resistivity times the film's thickness, in µΩ cm nm", "methods_and_checks": ["Plane-wave PAW DFT in the DFT code gave the probabilities with which the face reflects each Bloch state at the Fermi level of a half-infinite crystal into each other one. Boltzmann's equation then gave what that costs a current along the face, with the crystal's own band velocities and one mean free path for all states. Nothing is fitted. Each face is flat, and was relaxed in r²SCAN in its smallest repeat. All methods share those structures. Faces and their endings were chosen by their geometry, and not by their energies. drift_lost is 0 for a face that keeps every electron's velocity along it, and 1 for a diffuse one, and it passes 1 where electrons are turned back. One minus it is the specularity that gives a thick film the same resistivity under Fuchs' boundary condition on this crystal's own Fermi surface. That isn't the one that the free-electron formula would fit, nor the share that keeps its wavevector. The added resistivity times the thickness is for one such face on a film that is much thicker than the mean free path, and doesn't depend on that path. Both are means over the current's directions in the face, unless one is named. A point defect's cross-section is the rise in drift_lost over the flat bare face's, times the area for each defect. The atoms are frozen. Left out are roughness on scales beyond the cell, any conduction by surface states or by a covering layer itself, collisions while an electron lingers at the face, and a thin film's own quantised bands. This method missed its lab check. The main method differed from 14 measured rises in resistivity of thin single-crystal films, of 6 elemental metals, by a factor of 1.8 on average (all too low), with a guessed roughness or cover and the other face diffuse. In the one magnet it was over fourfold too low. It differed from 12 measured effects of covering or roughening a face by a factor of 2.0 on average, and on differences between one metal's covers did hardly better than predicting none. Nearly all of those measurements are from one laboratory. No compound has a firm check. Earlier calculations of scattering at faces missed too. For adsorbates in eight small cells, a cutoff of 570 eV, a thicker slab and a denser self-consistent mesh each moved drift_lost by at most 1.5%, four times the summed k-points by at most 3% (but one bare face's by 7%), and a deeper and finer relaxation by at most 6%. Cells 1.5 times as wide moved it by at most 3% for four rough faces and by +13% for an oxidised one, and raised four lone adsorbates' cross-sections by 0 to 23%. A smearing of 0.2 eV can itself change a face's reflections. Quantum wave packets, in tight-binding models fitted to DFT, were run on wide unrelaxed films 4 to 10 nm thick, with a lifetime of 15 fs. Their rise over the bulk's resistivity was the following multiple of this model's for the same finite film: 1.07 to 1.4 for rough Cu(111) and Cu(100), 1.4 to 1.6 for rough Rh(111), 1.6 to 2.4 for rough Mo(100), 0.8 to 0.9 for flat Cu(111), 1.2 to 1.3 for flat Rh(111), and 1.6 to 1.9 for flat Mo(100). On flat Cu(100) they gave a rise of 2 to 4%, where this model gives under 0.5%."], "members": [{"member": "NiAl(100), ending in Al", "r²SCAN": 0.29, "PBEsol": 0.27, "LAK": 0.3}, {"member": "NiAl(100), ending in Ni", "r²SCAN": 0.94, "PBEsol": 0.89, "LAK": 1.09}, {"member": "NiAl(110)", "r²SCAN": 2.82, "PBEsol": 2.66, "LAK": 3.18}, {"member": "NiAl(111), ending in Al", "r²SCAN": 12.32, "PBEsol": 12.01, "LAK": 12.59}, {"member": "NiAl(111), ending in Ni", "r²SCAN": 12.44, "PBEsol": 12.12, "LAK": 12.73}, {"member": "NiAl(210), ending in Al", "r²SCAN": 10.67, "PBEsol": 10.51, "LAK": 10.78}, {"member": "NiAl(210), ending in Ni", "r²SCAN": 9.67, "PBEsol": 9.65, "LAK": 9.77}, {"member": "NiAl(211)", "r²SCAN": 11.73, "PBEsol": 11.46, "LAK": 11.99}], "agreement": {"margin": 0.3, "all methods": {"on_each_member's_sign": {"agree": 7, "disagree": 0, "too_close_to_tell": 1}, "on_each_pair's_order": {"agree": 27, "disagree": 0, "too_close_to_tell": 1}}, "PBEsol against r²SCAN": {"on_each_member's_sign": {"agree": 7, "disagree": 0, "too_close_to_tell": 1}, "on_each_pair's_order": {"agree": 27, "disagree": 0, "too_close_to_tell": 1}, "mean_difference": -0.164, "mean_absolute_difference_as_percent_of_the_mean_size": 2.2, "mean_absolute_difference_in_changes_between_members_as_percent_of_their_mean_size": 2.5}, "LAK against r²SCAN": {"on_each_member's_sign": {"agree": 7, "disagree": 0, "too_close_to_tell": 1}, "on_each_pair's_order": {"agree": 27, "disagree": 0, "too_close_to_tell": 1}, "mean_difference": 0.194, "mean_absolute_difference_as_percent_of_the_mean_size": 2.5, "mean_absolute_difference_in_changes_between_members_as_percent_of_their_mean_size": 2.4}}}]}